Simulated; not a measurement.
{"formula": "YPS4", "space_group": "P-1", "property": "orbital make-up of the electronic states", "method": {"name": "r²SCAN+rVV10, with Löwdin's projections of the states", "program": "our DFT code", "known_error": "In our tests on 61 crystals, our DFT code and VASP agreed within 0.05 eV on a centre and 1 point on a share nine times in ten, but another choice of orbitals often changes a share by 10 to 60% of itself, and typically moves a centre by 0.1 eV, or by 0.3 for an early metal's d and 0.7 for a metal's p."}, "notes": ["Our DFT code projects the states on free atoms' orbitals, made orthogonal by Löwdin's method, and our own script averages over energy, so counts and shares are approximate.", "A shell's centre is the mean energy of the middle 80% of its filled states, over all its element's atoms, and its marks are the means around their 10% and 90% points. Its count includes its share of the bonds, so a formally empty shell has one too.", "Energies are from the valence-band top, and states are counted down to −17 eV. A shell may have gaps between its marks, so its centre is a mean and needn't be a level. Weight in a distant band can pull a mark far out, and the centre too.", "The shares of the highest filled and the lowest empty state are means over any states that are degenerate with them. Those within 0.3 eV can differ, since a flatter band nearby can outweigh that state.", "The rest of the states lies in shells that aren't named, such as most elements' outer s, or in no orbital, as between the atoms. Most metals' empty p shells aren't projected on, so their neighbours' counts and shares take in part of that weight.", "The d shell of Y is wide enough to take in part of the neighbours' states, so its weight in the filled states can be too high.", "The remaining notes are on the crystal's structure and ground state.", "The gap in r²SCAN+rVV10 is typically 20 to 30% too narrow, by our tests."], "caution": "The crystal's structure or ground state is in some doubt; see the notes after the results.", "structure": {"cell": {"a": 6.401, "b": 6.51, "c": 6.852, "alpha": 86.93, "beta": 87.51, "gamma": 84.22}, "sites": [["Y", "2i", 0.2093, 0.2118, 0.0658], ["P", "2i", 0.302, 0.7589, 0.7957], ["S", "2i", 0.0951, 0.0162, 0.7389], ["S", "2i", 0.1168, 0.523, 0.7635], ["S", "2i", 0.3796, 0.7694, 0.085], ["S", "2i", 0.4403, 0.2582, 0.3804]], "relaxed_in": "r²SCAN+rVV10", "starting_structure": "a calculated one from the Alexandria database"}, "values": {"filled_shells": {"Y 4d": {"electrons_per_atom": 1.7, "centre_eV": null, "lower_mark_eV": null, "upper_mark_eV": -0.8}, "P 3p": {"electrons_per_atom": 2.8, "centre_eV": null, "lower_mark_eV": null, "upper_mark_eV": -4.2}, "S 3p": {"electrons_per_atom": 4.6, "centre_eV": -2.22, "lower_mark_eV": -5.5, "upper_mark_eV": -0.5}}, "shares_within_0.3_eV_of_the_valence_band_top_percent": {"S 3p": 94, "Y 4d": 3, "P 3p": 1, "the rest": 3}, "shares_within_0.3_eV_of_the_conduction_band_bottom_percent": {"Y 4d": 45, "S 3p": 25, "P 3p": 2, "the rest": 28}, "shares_of_the_highest_filled_state_percent": {"S 3p": 94, "Y 4d": 3, "the rest": 2}, "shares_of_the_lowest_empty_state_percent": {"Y 4d": 44, "S 3p": 25, "P 3p": 1, "the rest": 31}}, "ground_state": {"method": "r²SCAN+rVV10", "program": "our DFT code", "energy_above_hull_meV_per_atom": 15, "magnetic_order": "none"}, "notes_on_the_results": {"notes": ["Part of Y 4d lies far down, among the s bands, which pull its lower mark down to −11.9 eV, and can pull its centre too, which comes out at −3.31 eV, so neither is given as a value.", "Part of P 3p lies far down, among the s bands, which pull its lower mark down to −12.7 eV, and can pull its centre too, which comes out at −7.55 eV, so neither is given as a value.", "The remaining notes are on the crystal's structure and ground state.", "The crystal lies 15 meV per atom above another structure of this formula, a measured one (COD 1536859) in space group I4_1/acd."]}, "run_times": {"this_property": ["Our DFT code, r²SCAN+rVV10 single point with density of states (12 atoms, 4×4×4 k-mesh, 648-point k-mesh for the density of states): 30 s on 16 vCPUs (AMD EPYC)."]}}